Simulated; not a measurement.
{"formula": "SrGa2Ge2O8", "space_group": "P2_1/c", "property": "point defect", "of": {"defect": "N on O's site", "site": ["O", "4e", 0.2614, 0.6348, 0.0022]}, "method": {"name": "DD-RSH-CAM supercell at one k-point, with the atoms held where r²SCAN left them after a search in PBEsol, and corrected for its size", "program": "VASP 6.6.1, with our DFT code for the band gap and the permittivities, and pydefect 0.10.1 for the correction", "known_error": "Four deep acceptors' levels were 0.4 to 1.2 eV deeper than measured."}, "notes": ["In our tests on nine oxides of Zn, Cd or main-group metals, DD-RSH-CAM's gap was always wider than the measured one, by 0.7 eV on average. So this gap may be too wide, and levels may lie nearer one edge or both than is given.", "The remaining notes are on the crystal's structure and ground state.", "The gap in r²SCAN is typically 20 to 30% too narrow, by our tests."], "caution": "Some of these results are doubtful; see the notes after them.", "values": {"host_band_gap_eV": 7.6, "stable_charges": [3, 1, 0, -1], "further_charges_may_be_stable": true, "transition_levels": [{"charges": "+3/+1", "above_valence_band_eV": 2.53, "below_conduction_band_eV": 5.07}, {"charges": "+1/0", "above_valence_band_eV": 3.27, "below_conduction_band_eV": 4.33}, {"charges": "0/-1", "above_valence_band_eV": 5.08, "below_conduction_band_eV": 2.52}]}, "structure": {"cell": {"a": 8.592, "b": 9.694, "c": 9.214, "beta": 90.51}, "sites": [["Sr", "4e", 0.2499, 0.0869, 0.1152], ["Ga", "4e", 0.069, 0.6934, 0.0532], ["Ga", "4e", 0.4329, 0.0762, 0.7348], ["Ge", "4e", 0.0618, 0.0799, 0.7428], ["Ge", "4e", 0.4411, 0.6986, 0.0575], ["O", "4e", 0.0166, 0.0789, 0.3089], ["O", "4e", 0.0666, 0.6271, 0.6183], ["O", "4e", 0.0697, 0.1976, 0.6001], ["O", "4e", 0.2448, 0.075, 0.8292], ["O", "4e", 0.2614, 0.6348, 0.0022], ["O", "4e", 0.4243, 0.1981, 0.5843], ["O", "4e", 0.433, 0.6296, 0.6174], ["O", "4e", 0.4809, 0.0917, 0.3055]], "relaxed_in": "r²SCAN", "starting_structure": "a measured one from the Crystallography Open Database"}, "ground_state": {"method": "r²SCAN", "program": "our DFT code", "energy_above_hull_meV_per_atom": 0, "magnetic_order": "none"}, "notes_on_the_results": {"notes": ["Charges from +3 to −1 were calculated, in a supercell of 104 atoms whose images lie 12.5 Å apart. There, at one mean-value k-point, away from Γ, VASP relaxed 23 defect structures with PBEsol, and then, with r²SCAN, the best at each charge that the defect held. A relaxation stops, often at its first step in the second functional, once it is predicted to gain under 4 meV more in the first or 8 meV in the second, and that gain is counted. One that runs out of steps may have up to 50 meV left. The size correction (after Kumagai and Oba) uses a static permittivity of 7.0 to 7.6 by axis. Of three sites it is on the one that is lowest at a charge of −1, by 0.23 and 0.38 eV in PBEsol. Its other charges were started only there, and on another site its levels may differ. Of the eight sites that O has, only three were calculated.", "VASP then ran DD-RSH-CAM on five of the defect's structures and on the perfect cell, with the atoms held. Those are the states that were stable in r²SCAN or might become so, and the hybrid hasn't tested any other charge. The valence-band top is the perfect cell's highest level, moved by r²SCAN's step from its k-point to the true top, and the gap of 7.6 eV is DD-RSH-CAM's by our DFT code. DD-RSH-CAM's share of exact exchange falls from 100% at short range to 35% at long range, which is the inverse of the crystal's electronic permittivity, and is half way between at 0.4 Å.", "As the Fermi level rises through the gap, the defect's charge goes from +3 to +1, then 0, then −1. (+3/+1) lies 2.53 eV above the valence-band top and 5.07 eV below the conduction-band bottom. It takes more than one electron at once (negative U), and there the charge +2 lies 0.23 eV higher. (+1/0) lies 3.27 eV above the valence-band top and 4.33 eV below the conduction-band bottom. (0/−1) lies 5.08 eV above the valence-band top and 2.52 eV below the conduction-band bottom.", "Counting from the valence-band top, the study from r²SCAN's energies, in HSE06's gap of 5.1 eV, has (+3/+2) at 0.98 eV; (+2/+1) at 1.23 eV; (+1/0) at 1.28 eV; (0/−1) at 3.01 eV. That puts (+3/+2) 4.16 eV, (+2/+1) 3.92 eV, (+1/0) 3.87 eV and (0/−1) 2.14 eV below HSE06's conduction-band bottom.", "At a charge of −1, it has 1 Ge at 1.79 Å and 1 Ga at 1.84 Å, where O had 1 Ge at 1.74 Å and 1 Ga at 1.81 Å, and lies 0.7 Å off the site. At a charge of 0, with one unpaired electron and 87% of the atoms' spin on one N, it has 1 Ge at 1.84 Å and 1 Ga at 1.89 Å, where O had 1 Ge at 1.74 Å and 1 Ga at 1.81 Å, and lies 0.4 Å off the site. At a charge of +1, with two unpaired electrons and 89% of the atoms' spin on one N, it has 1 Ge at 1.92 Å and 1 Ga at 1.96 Å, where O had 1 Ge at 1.74 Å and 1 Ga at 1.81 Å. At a charge of +3, it has 1 O at 1.21 Å, where O had 1 Ge at 1.74 Å and 1 Ga at 1.81 Å (of which 1 Ga is now 2.05 Å away and 1 Ge is now 2.00 Å away), and lies 0.3 Å off the site, and one O atom has moved 2.3 Å towards the defect's site.", "At a charge of +3, DD-RSH-CAM leaves a force of 2.2 eV/Å, net of any in the perfect cell, on an atom, so that state might gain up to some tenths of an eV by relaxing.", "No charge more positive than +3 was calculated, though it may reach one, so a level may be missing. Each charge's spin was chosen at a k-point that splits degenerate levels, and in PBEsol unless another came close there, so a higher one may be the true one. Only the nearest neighbours are listed, so longer bonds may be left out."]}, "run_times": {"this_property": ["Our DFT code, r²SCAN DFPT permittivity and Born charges with their ground state (52 atoms, 16 k-points, further k-points of its own for the field's response): 74 s on 16 vCPUs (AMD EPYC).", "Our DFT code, RPA@r²SCAN dielectric matrix at one q-point with its ground state (52 atoms, 1 k-point, 3,201 empty bands, 100 eV screening cutoff): 3.0 min on 16 vCPUs (AMD EPYC).", "Our DFT code, DD-RSH-CAM single point (52 atoms, 8 k-points): 3.3 min on 32 vCPUs (AMD EPYC).", "Our DFT code, r²SCAN single point (52 atoms, 16 k-points): 18 s on 16 vCPUs (AMD EPYC).", "Our DFT code, HSE06 single point (52 atoms, 8 k-points): 2.4 min on 32 vCPUs (AMD EPYC).", "Our DFT code, r²SCAN single point with band energies (52 atoms, 36 k-points, bands at 4 k-points): 25 s on 16 vCPUs (AMD EPYC).", "Our DFT code, r²SCAN DFPT Γ-point phonons, permittivity and Born charges with their ground state (52 atoms, 16 k-points, further k-points of its own for the field's response): 5.2 min on 16 vCPUs (AMD EPYC).", "pydefect, finite-size charge corrections, 29 runs: 1 to 3 s each on 4 vCPUs (AMD EPYC), summing to 65 s.", "Its runs, timed or not, include those on the perfect crystal, and the semilocal search for the defect's structures."]}}